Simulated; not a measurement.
{"reaction": "Y(Me-amd)3 → Y(Me-amd)2 + Me-amd", "what": "Loss of Me-amd from tris(N,N'-dimethylacetamidinato)yttrium as a radical, in the gas", "ligands": {"Me-amd": "N,N'-dimethylacetamidinato"}, "about": "Each species is calculated as one uncharged molecule in vacuum, in its lowest form found, whatever its form in a real solid, liquid or vapour. Molecules are chosen to fill series, and some have never been made.", "series": ["Loss of Me-amd from M(Me-amd)3 as a radical, in the gas", "Loss of X from YX3 as a radical, in the gas"], "method": {"program": "The DFT code, in Gaussian basis sets, with all electrons and scalar relativity (X2C).", "structures": "Shapes, conformers and spins were searched with the learned potential OrbMol-v2. The lowest few of each spin were then relaxed in PBE0-D3(BJ), which also gave the harmonic vibrations. That used x2c-TZVPPall on C and H, and the energies' basis on other atoms.", "energies": "Single points on those structures, each with a search for lower electronic states, in x2c-TZVPPall (quadruple zeta from K on) with added diffuse functions, and with no counterpoise correction. Open shells are unrestricted, and so is a singlet where that lowers it. Each species has the spin that is lowest in ωB97M-V, which is the main method. ωB97M(2) is a double hybrid. Its second-order term can fail badly for a partly filled d shell, above all in the first row.", "thermal_terms": "An ideal gas at 1 bar, of rigid rotors with PBE0-D3(BJ)'s unscaled harmonic vibrations. The entropy of modes under about 100 cm⁻¹ is damped by Grimme's formula. Only one conformer counts, so entropies and free energies of floppy molecules are rough. All the methods share these terms, and the spin–orbit shift.", "charges_and_bond_orders": "Intrinsic charges and spin populations come from the DFT code's own form of intrinsic atomic orbitals, and bond orders are Wiberg–Mayer indices in similar orbitals.", "spin_orbit_coupling": "Its shift is that of self-consistent two-component PBE0, in a triple-zeta basis with spin–orbit core potentials on heavy atoms. A light degenerate radical has its first-order lowering instead, and a free F, Cl or Br atom has its hydride's shift plus that lowering (an atom's from the DFT code's built-in PBE atom)."}, "check_against_measurements": "This reaction counts as unchecked, as the check had too few cases like it. On 30 measured transition metals' bond enthalpies (nearly all to F, Cl or methyl, and none of them to Zr or Hf), ωB97M-V is off by a mean of 18 kJ/mol (4.8%), and passes the marks that were set beforehand.", "check_of_the_search": "Of 139 random reactions that were searched again, with 2.5 times the effort and other random starts, 0 of 263 species and 2 of 32 saddles came out over 4 kJ/mol lower. The largest fall in a barrier was 41 kJ/mol (13%). The reaction enthalpies moved by a mean of 0.1 kJ/mol (0.04%). That leaves out 1 whose repeat hadn't ended.", "products_less_reactants": {"enthalpy_at_298_K_kJ_per_mol": {"ωB97M-V": 483.8, "PBE0-D3(BJ)": 455.4, "r²SCAN-D4": 446.5, "ωB97M(2)": 478.8}, "agreement": "The 4 values agree on its sign. They span 37 kJ/mol, or 8% of ωB97M-V's.", "its_parts_kJ_per_mol": {"ωB97M-V electronic energy": 493.1, "spin–orbit shift": -0.1, "PBE0-D3(BJ) zero-point energy": -7.6, "heating to 298 K": -1.6}, "PBE0-D3(BJ)_entropy_at_298_K_J_per_mol_K": 200, "ωB97M-V_Gibbs_energy_at_1_bar_kJ_per_mol": {"298 K": 424, "500 K": 381, "700 K": 339}, "D3(BJ)_dispersion's_part_of_PBE0's_value_kJ_per_mol": 20.1}, "the_broken_bond_in_PBE0-D3(BJ)": {"ligand": "Me-amd", "binds": "by 2 of its 2 possible donor atoms", "distances_Å": {"Y–N": [2.348, 2.352]}, "sum_of_those_bonds'_orders": 0.86, "ligand's_intrinsic_charge_e": -0.45, "ligand's_Bader_charge_e": -0.74, "electronic_energy_to_part_the_unrelaxed_fragments_kJ_per_mol": 496, "their_relaxation_afterwards_kJ_per_mol": {"the rest": -10, "the ligand": -22}}, "ceilings_on_the_rate": {"method": "A rough ceiling, as no path was searched: the equilibrium constant, times the rate at which the two products would rejoin if every collision of hard spheres 5 Å across did so, and at most kT/h. A barrier to rejoining, a change of spin or the need to line up makes the real rate lower, perhaps by powers of ten. It's the forward rate alone, in the high-pressure limit, so a small molecule at a reactor's pressure can be far slower, and a surface far faster. The rates aren't checked against measurements, and an error of 10 kJ/mol changes one 8-fold at 300 °C. The methods share their entropies, whose error can be tenfold too, and isn't in the spread.", "200 °C": {"log10_of_the_rate_per_s": {"ωB97M-V": -33.0, "PBE0-D3(BJ)": -29.9, "r²SCAN-D4": -28.9, "ωB97M(2)": -32.5}, "spread_across_methods_in_powers_of_ten": 4.1, "in_ωB97M-V": {"set_by": "the products' parting", "ΔH_kJ_per_mol": 482, "log10_of_the_prefactor_of_exp(−ΔH/RT)_per_s": 20.1}}, "300 °C": {"log10_of_the_rate_per_s": {"ωB97M-V": -23.7, "PBE0-D3(BJ)": -21.1, "r²SCAN-D4": -20.3, "ωB97M(2)": -23.2}, "spread_across_methods_in_powers_of_ten": 3.4, "in_ωB97M-V": {"set_by": "the products' parting", "ΔH_kJ_per_mol": 481, "log10_of_the_prefactor_of_exp(−ΔH/RT)_per_s": 20.1}}, "400 °C": {"log10_of_the_rate_per_s": {"ωB97M-V": -17.1, "PBE0-D3(BJ)": -14.9, "r²SCAN-D4": -14.2, "ωB97M(2)": -16.7}, "spread_across_methods_in_powers_of_ten": 2.9, "in_ωB97M-V": {"set_by": "the products' parting", "ΔH_kJ_per_mol": 479, "log10_of_the_prefactor_of_exp(−ΔH/RT)_per_s": 20.1}}}, "species": [{"species": "Y(Me-amd)3", "name": "tris(N,N'-dimethylacetamidinato)yttrium", "formula": "C12H27N6Y", "spin": "singlet", "starts_relaxed": {"by the learned potential": 32, "by DFT, until clearly higher": 1}, "in_PBE0-D3(BJ)": {"bonds_to_the_centre": [{"ligand": "Me-amd", "count": 3, "binds": "by 2 of its 2 possible donor atoms", "distances_Å": {"Y–N": [2.348, 2.352]}, "sum_of_those_bonds'_orders": 0.86, "ligand's_intrinsic_charge_e": -0.45}], "angles_degrees": {"N–Y–N": [57, 100, 101, 102, 111, 112, 143, 144]}, "centre's_charge_e": {"intrinsic": 1.34, "Bader": 2.23}, "dipole_moment_D": 0.02, "highest_filled_level_eV": -5.34, "orbital_gap_eV": 5.02, "zero_point_energy_kJ_per_mol": 1027.3, "entropy_at_298_K_J_per_mol_K": 752, "strongest_harmonic_infrared_bands_[cm⁻¹,km/mol]": [[1250, 403], [1437, 287], [1527, 242], [1602, 1205], [2979, 727]], "atoms_Å": "Y 0.000 0.000 0.000; C 2.388 -2.529 0.993; N 1.851 -1.431 0.240; C 2.521 -0.875 -0.758; C 3.885 -1.325 -1.193; N 1.903 0.127 -1.371; C 2.529 0.814 -2.463; H 2.551 -3.430 0.388; H 1.680 -2.797 1.779; H 3.337 -2.290 1.491; H 4.589 -0.491 -1.135; H 3.857 -1.643 -2.237; H 4.264 -2.145 -0.589; H 2.780 0.152 -3.303; H 1.844 1.570 -2.849; H 3.453 1.334 -2.173; C 0.739 3.308 1.264; N 0.250 1.959 1.279; C -0.316 1.433 2.355; C -0.501 2.181 3.643; N -0.722 0.176 2.228; C -1.347 -0.505 3.324; H 1.514 3.497 2.018; H -0.051 4.057 1.408; H 1.192 3.508 0.292; H -0.004 1.649 4.458; H -1.562 2.228 3.897; H -0.109 3.193 3.596; H -1.639 -1.506 3.003; H -2.258 -0.006 3.681; H -0.684 -0.626 4.192; C -2.025 -2.873 -0.851; N -1.587 -1.507 -0.862; C -2.209 -0.579 -1.575; C -3.411 -0.858 -2.429; N -1.698 0.642 -1.489; C -2.281 1.732 -2.216; H -2.018 -3.340 -1.845; H -1.347 -3.456 -0.226; H -3.033 -3.002 -0.434; H -3.210 -0.570 -3.463; H -3.702 -1.905 -2.407; H -4.255 -0.253 -2.091; H -1.742 2.650 -1.979; H -2.230 1.601 -3.306; H -3.336 1.906 -1.961"}}, {"species": "Y(Me-amd)2", "name": "bis(N,N'-dimethylacetamidinato)yttrium", "formula": "C8H18N4Y", "spin": "doublet", "⟨S²⟩_in_ωB97M-V": 0.751, "starts_relaxed": {"by the learned potential": 32, "by DFT, until clearly higher": 3}, "in_PBE0-D3(BJ)": {"bonds_to_the_centre": [{"ligand": "Me-amd", "count": 2, "binds": "by 2 of its 2 possible donor atoms", "distances_Å": {"Y–N": [2.307, 2.315]}, "sum_of_those_bonds'_orders": 0.95, "ligand's_intrinsic_charge_e": -0.41}], "angles_degrees": {"N–Y–N": [58, 99, 122, 142, 144]}, "centre's_charge_e": {"intrinsic": 0.82, "Bader": 1.53}, "centre's_intrinsic_spin_population": 0.97, "dipole_moment_D": 3.36, "highest_filled_level_eV": -2.85, "orbital_gap_eV": 2.21, "zero_point_energy_kJ_per_mol": 685.6, "entropy_at_298_K_J_per_mol_K": 590, "strongest_harmonic_infrared_bands_[cm⁻¹,km/mol]": [[1252, 215], [1433, 181], [1523, 180], [1582, 552], [2991, 464]], "atoms_Å": "Y 0.000 0.000 0.000; C -0.516 -3.483 -0.683; N -0.427 -2.273 0.086; C -0.602 -2.265 1.399; C -0.937 -3.489 2.198; N -0.449 -1.081 1.988; C -0.615 -0.949 3.408; H -1.512 -3.940 -0.650; H -0.308 -3.251 -1.729; H 0.212 -4.244 -0.374; H -1.867 -3.331 2.748; H -1.044 -4.373 1.576; H -0.157 -3.673 2.940; H -1.622 -1.221 3.748; H -0.455 0.092 3.692; H 0.100 -1.554 3.981; C 2.381 2.644 0.440; N 1.718 1.532 -0.185; C 2.115 1.058 -1.362; C 3.277 1.618 -2.128; N 1.420 0.028 -1.826; C 1.775 -0.596 -3.069; H 2.340 3.560 -0.161; H 3.434 2.441 0.672; H 1.884 2.865 1.386; H 3.738 2.464 -1.626; H 4.031 0.842 -2.276; H 2.948 1.934 -3.120; H 1.084 -1.416 -3.267; H 2.787 -1.022 -3.060; H 1.715 0.088 -3.924"}}, {"species": "Me-amd", "name": "the neutral radical of the N,N'-dimethylacetamidinato ligand", "formula": "C4H9N2", "smiles": "C[N]C(C)=NC", "spin": "doublet", "⟨S²⟩_in_ωB97M-V": 0.786}], "run_times": ["search over shapes, conformers and spins, with the learned potential OrbMol-v2, 3 runs (15 to 46 atoms): 58 to 490 s each on 4 vCPUs (AMD EPYC).", "PBE0-D3(BJ) relaxations and vibrations, in the DFT code (46 atoms): 677 s on 32 vCPUs (Intel Xeon).", "single points in four functionals, with PBE0's charges and bond orders, in the DFT code (46 atoms): 305 s on 32 vCPUs (AMD EPYC).", "PBE0-D3(BJ) relaxations and vibrations, in the DFT code (31 atoms): 1,520 s on 16 vCPUs (AMD EPYC).", "single points in four functionals, with PBE0's charges and bond orders, in the DFT code (31 atoms): 625 s on 16 vCPUs (AMD EPYC).", "PBE0-D3(BJ) relaxations and vibrations, in the DFT code (15 atoms): 69 s on 4 vCPUs (AMD EPYC).", "single points in four functionals, with PBE0's charges and bond orders, in the DFT code (15 atoms): 68 s on 4 vCPUs (AMD EPYC).", "PBE0 single points without and with spin–orbit coupling, in the DFT code, 2 runs (31 to 46 atoms): 53 to 306 s each on 16 vCPUs (AMD EPYC).", "PBE0 single points without and with spin–orbit coupling, in the DFT code (15 atoms): 29 s on 4 vCPUs (AMD EPYC).", "PBE0-D3(BJ) single points of the two unrelaxed fragments, in the DFT code (31 atoms): 44 s on 16 vCPUs (AMD EPYC)."]}